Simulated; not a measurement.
{"formula": "TlCaSeCl", "space_group": "R3m", "property": "relaxed structure and formation energy", "method": {"name": "r²SCAN+rVV10", "program": "our DFT code", "known_error": "On layered crystals in our tests, it missed measured formation enthalpies by 0.08 eV per atom and volumes by 1.9% on average. Its competing phases and elements may have used any of our builds. Put on one zero, their energies agreed within 0.13 meV per atom in nine of ten, but about one magnetic run in fifty ended in another state."}, "notes": ["A learned potential took the relaxation's first steps, and DFT finished it. No distortion of lower symmetry was looked for, except any that an order of spins or orbitals brings, so the crystal may be unstable against one.", "The values with spin–orbit coupling rest on a further run, with no atom moved. All the others leave it out. In our tests on six compounds, our DFT code and VASP differed by 0.01 eV per atom on average in the coupling's effect on the formation energy.", "The hull is built from a list of measured and predicted phases of these elements, in the same method. Most of those were relaxed by a learned potential and then loosely by DFT, which in a few left the potential's cell as it was.", "Without spin–orbit coupling, which lowers free atoms of Tl, Pb, Bi and Po, the cohesive energy is too high.", "The formation energy is relative to hcp Tl, fcc Ca, trigonal Se and Cl₂ molecules.", "Our list of phases has no other structure of this formula, so none was compared.", "Without spin–orbit coupling, the gap in r²SCAN+rVV10 of a halide of Tl or Pb is typically about 10% too narrow.", "With spin–orbit coupling a gap in r²SCAN+rVV10 is usually too narrow, so it needn't be nearer the real one than the gap without."], "structure": {"cell": {"a": 4.151, "c": 23.523}, "sites": [["Tl", "3a", 0, 0, 0], ["Ca", "3a", 0, 0, 0.1835], ["Se", "3a", 0, 0, 0.5859], ["Cl", "3a", 0, 0, 0.7876]], "relaxed_in": "r²SCAN+rVV10", "before_relaxation": {"source": "a calculated one from the Alexandria database", "space_group": "R3m", "cell": {"a": 4.228, "c": 24.397}, "sites": [["Tl", "3a", 0, 0, 0], ["Ca", "3a", 0, 0, 0.1888], ["Se", "3a", 0, 0, 0.589], ["Cl", "3a", 0, 0, 0.7959]]}}, "values": {"formation_energy_eV_per_atom": -1.778, "energy_above_hull_meV_per_atom": 21, "cohesive_energy_eV_per_atom": 3.92, "band_gap_eV": 2.72, "gap_is_direct": false, "least_direct_gap_eV": 3.12, "density_g_per_cm3": 5.09, "volume_Å3_per_atom": 29.25, "magnetic_order": "none", "formation_energy_with_spin_orbit_eV_per_atom": -1.746, "band_gap_with_spin_orbit_eV": 2.54, "least_direct_gap_with_spin_orbit_eV": 2.96, "dimensions_of_bonding": 2, "is_polar": true, "nearest_neighbours_Å": {"Ca–Cl": 2.81, "Ca–Se": 2.9, "Tl–Se": 3.06}, "neighbours": {"Tl": "3 Se at 3.06 Å [TlSe₃ trigonal pyramid]", "Ca": "3 Cl at 2.81 Å and 3 Se at 2.90 Å [CaCl₃Se₃ octahedron, angles 87 to 95°]", "Se": "3 Ca at 2.90 Å and 3 Tl at 3.06 Å", "Cl": "3 Ca at 2.81 Å"}, "lowest_mixture_of_other_formulas": [{"formula": "CaSe", "space_group": "Fm-3m", "share_of_atoms": 0.357, "formation_energy_eV_per_atom": -2.337, "structure_is_from": "the Materials Project"}, {"formula": "TlCaCl3", "space_group": "Cmcm", "share_of_atoms": 0.357, "formation_energy_eV_per_atom": -2.191, "structure_is_from": "the Materials Project"}, {"formula": "Tl5Se2Cl", "space_group": "P4/ncc", "share_of_atoms": 0.286, "formation_energy_eV_per_atom": -0.634, "structure_is_from": "the Materials Project"}], "energy_above_that_mixture_meV_per_atom": 21}, "notes_on_the_results": {"notes": ["Through its 3 Se, Tl shares edges with 3 Ca, and corners with 6 Tl (Tl–Se–Tl 85°) and 3 Ca. Through its 3 Se and 3 Cl, Ca shares edges with 3 Tl and 6 Ca, and corners with 3 Tl.", "The strongest bonds, judged by their lengths, form layers, and the shortest contact between those is Tl–Cl at 3.72 Å.", "No moments survive from a start with parallel spins.", "The band gap is indirect, from the zone-boundary point k = (0, 0, 1.5) to the zone-boundary point k = (0.5, 0, 0.5). The least direct gap lies at the zone-boundary point k = (0, 0, 1.5). Here k is in the reciprocal axes of the conventional cell."]}, "run_times": {"relaxation_and_ground_state": ["The learned potential PET-MAD, first guess at the structure, which DFT may not use (4 atoms): 11 s on 4 vCPUs (AMD EPYC).", "Our DFT code, r²SCAN+rVV10 single point, 2 runs (4 atoms): 6 s (50 k-points) and 13 s (100 k-points, spin-polarised) on 4 vCPUs (AMD EPYC).", "Our DFT code, r²SCAN+rVV10 relaxation, 2 runs (4 atoms): 13 s (100 k-points, 7 steps) and 13 s (392 k-points, 2 steps) on 4 vCPUs (AMD EPYC).", "Our DFT code, r²SCAN+rVV10 single point with band energies, 2 runs (4 atoms, 100 k-points): 8 s (bands at 26 k-points) and 11 s (bands at 68 k-points) on 4 vCPUs (AMD EPYC).", "Our DFT code, r²SCAN+rVV10+SOC single point with band energies (4 atoms, 50 k-points, bands at 10 k-points): 10 s on 4 vCPUs (AMD EPYC).", "Our DFT code, r²SCAN+rVV10+SOC single point with band energies (4 atoms, 50 k-points, with a search for the band edges over many further k-points): 6 s on 16 vCPUs (AMD EPYC).", "Together these used 7.3 vCPU-minutes."]}}